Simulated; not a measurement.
{"material": "amorphous C₅₀H₅₀ at 1.605 g/cm³", "nominal_atomic_percent": {"C": 50.0, "H": 50.0}, "how_its_cells_were_made": "Learned potentials (NEPs) cooled 6 melts of about 152 atoms (starting temperature 4000 K) at 8.8 to 35 K/ps, at the stated density. Of several coolings of each, the amorphous one of lowest energy was annealed by the learned potential PET-MAD. The amorphous ones were 5 from NEP89. VASP, in r²SCAN+rVV10 without spin, then relaxed each glass's atoms at 0 K. Springs hindered gas molecules from forming while it was hot. The density is an input. So fast a quench leaves far more dangling bonds than a real film has, and the composition may really crystallise or unmix.", "remarks": ["Some of these results are doubtful; see the notes after them."], "cells": 4, "density": {"method": "It's an input.", "g_per_cm3": 1.6}, "pressure": {"method": "The static pressure at that density, in r²SCAN+rVV10 by our DFT code.", "known_error": "It was within 1.5 GPa of VASP's in 19 films. It depends on the quench, and isn't a prediction of a deposited film's stress.", "gpa": 4.9}, "thermal_conductivity": {"method": "Calculated by the harmonic theory of Allen and Feldman, in r²SCAN+rVV10 without spin, by our plane-wave PAW DFT code. That relaxed each cell's atoms again at its volume, to 0.003 eV/Å, and found its force constants by perturbation theory, at 500 eV and the k-point (¼, ¼, ¼). They were interpolated to 4×4×4 wavevectors. The long-ranged forces of the Born charges are left out in every cell, where the filled and empty levels at that k-point, which may be a defect's, lie within 0.5 eV, and the levels there are smeared by 0.05 eV. A mode's diffusivity sums its couplings to the others by the heat flux, and we gave that sum's delta function a Gaussian's standard deviation of 2.4 to 2.5 meV, which is four spacings of the lower half of the modes. The modes have Bose–Einstein statistics, and the structure is frozen at every temperature. Anharmonicity, the long free paths of sound waves, any electrons' heat and a film's interfaces are left out.", "known_error": "It failed its check, and can read far too low. For 17 films of silicon nitride, silicon and carbon at room temperature, it gave a median 0.7 of the measured value, and 0.4 to 1.0 for eight in ten. It told them apart no better than one constant does. Hydrogenated silicon came out at a third of the measured value, and a bulk diamond-like carbon at under a tenth. Three carbon films read 0.8 to 1.5 at room temperature, and 0.4 to 0.9 at 100 K.", "numerical_tests": "In tests on ten networks' cells, more k-points moved the value at 300 K by 1% or less, and the Born charges' forces by up to 3%. Twice the atoms raised silicon's by 11%. VASP's force constants, with our own sum, agreed within about 1% in one cell.", "cautions": ["Some of these results are doubtful; see the notes after them."], "at_300_k_w_per_m_k": 0.778, "its_standard_error_over_the_cells": 0.02, "by_cell_at_300_k_w_per_m_k": {"1": 0.764, "2": 0.736, "3": 0.764, "4": 0.849}, "thermal_diffusivity_at_300_k_mm2_per_s": 0.429, "by_temperature_w_per_m_k": {"100 K": 0.34, "150 K": 0.491, "200 K": 0.608, "250 K": 0.702, "300 K": 0.778, "400 K": 0.894, "500 K": 0.975, "600 K": 1.03}, "notes_on_the_results": {"cautions": ["In cell 3, some interpolated modes away from Γ are imaginary, and are left out.", "In cell 3, halving or doubling the Gaussian changes the value at 100 K by 16%."]}}, "minimum_thermal_conductivity": {"method": "Cahill and Pohl's formula, for comparison, with the speeds of sound from Voigt's averages of VASP's r²SCAN+rVV10 elastic constants. For those a learned potential proposed how the ions follow a strain.", "known_error": "For 17 films, the value at 300 K was a median 0.75 of the measured one, and 0.55 to 1.5 for eight in ten. It told them apart no better than one constant does.", "longitudinal_and_transverse_speeds_km_per_s": [7.86, 4.06], "at_300_k_w_per_m_k": 1.7, "at_high_temperature_w_per_m_k": 2.5}, "thermodynamics": {"method": "Our harmonic sums over the same r²SCAN+rVV10 modes of our DFT code, at constant volume.", "known_error": "They weren't checked against measurements. They leave out anharmonicity, expansion, the glass transition and the configurational entropy.", "heat_capacity_j_per_g_k": {"100 K": 0.304, "150 K": 0.512, "200 K": 0.716, "250 K": 0.921, "300 K": 1.13, "400 K": 1.53, "500 K": 1.87, "600 K": 2.15}, "vibrational_entropy_at_300_k_j_per_k_and_mole_of_atoms": 5.75, "zero_point_energy_mev_per_atom": 237.0}, "vibrations": {"method": "Our sums over the same harmonic r²SCAN+rVV10 modes and Allen–Feldman diffusivities of our DFT code, with the cells pooled. A participation ratio is 1 where all atoms share a mode's energy equally.", "known_error": "They weren't checked against measurements. In four cells of various glasses, VASP's wavenumbers agreed within about 5 cm⁻¹ (root mean square). So small a cell describes the lowest band poorly, and overstates a localised mode's participation ratio.", "columns": ["per cent of the modes", "their mean diffusivity in mm²/s", "per cent of the conductivity at 300 K", "their mean participation ratio at Γ"], "by_wavenumber_per_cm": {"0 to 200": [6.3, 0.813, 39.1, 0.29], "200 to 400": [10.3, 0.478, 32.9, 0.32], "400 to 600": [8.9, 0.348, 15.7, 0.32], "600 to 800": [7.5, 0.261, 6.7, 0.24], "800 to 1000": [10.0, 0.148, 3.0, 0.21], "1000 to 1200": [11.2, 0.121, 1.6, 0.22], "1200 to 1400": [15.4, 0.087, 0.8, 0.17], "1400 to 1600": [11.6, 0.049, 0.2, 0.11], "1600 to 1800": [2.1, 0.014, 0.0, 0.04], "2400 to 2600": [0.1, 0.0, 0.0, 0.01], "2800 to 3000": [1.9, 0.001, 0.0, 0.01], "3000 to 3200": [12.1, 0.004, 0.0, 0.01], "3200 to 3400": [2.6, 0.002, 0.0, 0.01], "3400 to 3600": [0.1, 0.0, 0.0, 0.01]}}, "notes_on_the_results": {"remarks": ["1 of the 6 melts ended with crystallites or stacked layers, and is left out.", "At this density 1 of the 6 melts ended with a large hole, or with no network that runs through the cell in all three directions, and is left out."]}, "run_times": ["r²SCAN+rVV10 relaxation, perturbation theory and Allen–Feldman sums in our DFT code, 4 runs (152 atoms): 714 to 765 s each on 16 vCPUs (AMD EPYC)."]}